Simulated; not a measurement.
{"material": "amorphous Ge₂₂Se₇₈", "family": "infrared chalcogenide glasses", "design": {"base": "Se", "second": "Ge", "second_percent": 22, "third": null, "third_percent": 0, "fourth": null, "fourth_percent": 0}, "nominal_atomic_percent": {"Ge": 22.0, "Se": 78.0}, "method": "One cell of this glass, which learned potentials quenched from the melt and DFT then relaxed. One cell's values scatter about the glass's. The melts were cooled under a load, which was chosen to bring six trial glasses near their measured densities. So fast a quench leaves more disorder than a real glass has, and the composition may really crystallise or unmix. VASP then calculated the cells in r²SCAN+rVV10 at one k-point, without spin. A learned potential proposes how the ions follow a strain or a field, and directions in which it slides are pinned. That can leave one cell's modulus a fifth too high. The moduli are Voigt's averages, an upper bound. Neighbours are counted within 0.4 Å of the sum of their covalent radii but not across four-membered rings, and their means are over the atoms. The mean bond length averages each kind of bond's median. The formation energy is from the elements' crystals and molecules, with no correction. The electrons' responses are plain r²SCAN's. The spectrum is of independent electrons on a finer mesh, with the empty bands raised by HSE06's shift. Tauc's line is fitted where α is 100,000 to 400,000 per cm. The index is at 1550 nm, from that spectrum alone. The index leaves out the defects' absorption, below the Tauc gap or under 0.25 eV in r²SCAN. A nearly gapless cell's index can be a fifth from the others'.", "check_against_measurements": {"summary": "Against measurements on chalcogenide films and glasses, this method's mean error, and its root-mean-square error in a change, were: density 3% low and 4% (32 cases, and 1 with no value); Young's modulus 14% low and 20% (32 cases); index 7% high and 11% (18 cases); dielectric constant κ 4% high and 24% (8 cases, and 2 with no value); Tauc gap 22% low and 29% (27 cases). Over amorphous materials of all sorts, they were 1% high and 2% for 50 bond lengths, and 1% high and 13% for 53 coordination numbers. Between like materials the Tauc gap did no better than predicting no change. There were too few cases to judge dielectric constant κ. No formation energy or thermal conductivity was compared.", "properties": {"density": {"bar": "met", "least_change_taken_as_resolved": "10%"}, "Young's modulus": {"bar": "missed, with an error in a change of 20%, against a bar of 13% and 44% for predicting no change", "least_change_taken_as_resolved": "22%"}, "refractive index": {"bar": "missed, with an error in a change of 11%, against a bar of 3.5% and 22% for predicting no change", "least_change_taken_as_resolved": "13%"}, "mean bond length": {"bar": "missed, with an error in a change of 2.7% among films, against a bar of 2% and 22% for predicting no change", "least_change_taken_as_resolved": "4%"}, "mean coordination number": {"bar": "missed, with an error in a change of 13% (15% among films), against a bar of 10% and 69% for predicting no change", "least_change_taken_as_resolved": "17%"}}, "failed": {"Tauc gap, between like materials": "an error in a change of 29%, against a bar of 9% and 24% for predicting no change"}}, "atoms_in_the_cell": {"Ge": 22, "Se": 78}, "density_g_per_cm3": 4.145, "youngs_modulus_gpa": 12.101, "mean_coordination": 2.44, "mean_bond_length_angstrom": 2.376, "formation_energy_ev_per_atom": -0.117, "static_dielectric_constant": 7.599, "refractive_index": 2.443, "tauc_gap_ev": 1.858, "bulk_modulus_gpa": 9.286, "shear_modulus_gpa": 4.717, "electronic_dielectric_constant": 5.965, "hse06_gap_between_levels_at_gamma_ev": 2.081, "failures": [], "structure_from_the_learned_potential": {"cubic_cell_side_angstrom": 14.64, "positions_angstrom": {"Ge": [[10.624, 6.197, 4.204], [12.792, 13.315, 5.236], [4.206, 6.67, 13.686], [11.691, 2.598, 11.284], [10.721, 3.837, 1.462], [8.837, 1.416, 9.648], [10.255, 10.303, 13.226], [0.077, 0.613, 11.774], [11.038, 11.156, 6.589], [6.711, 13.828, 3.472], [7.251, 6.041, 5.193], [8.394, 6.571, 1.408], [0.827, 11.343, 11.679], [12.377, 0.957, 2.348], [2.469, 1.661, 9.597], [7.402, 12.333, 12.881], [0.122, 8.639, 9.152], [3.0, 2.263, 6.294], [2.675, 10.295, 3.849], [8.688, 12.504, 0.906], [6.816, 13.774, 9.673], [6.198, 2.56, 4.525]], "Se": [[1.906, 9.711, 10.339], [13.008, 13.521, 1.335], [6.778, 5.371, 9.413], [1.874, 6.519, 14.178], [1.993, 0.873, 13.204], [6.719, 0.448, 5.474], [6.639, 5.916, 2.912], [10.477, 1.532, 1.066], [0.674, 2.32, 5.83], [5.211, 4.495, 13.848], [12.164, 13.025, 7.519], [0.311, 10.418, 3.409], [7.555, 10.7, 7.909], [6.511, 1.461, 9.235], [0.45, 6.306, 9.636], [3.818, 0.063, 6.66], [7.404, 3.834, 6.1], [6.748, 6.458, 11.466], [12.718, 5.127, 6.808], [3.941, 3.291, 4.404], [1.733, 4.166, 13.92], [11.929, 11.773, 12.381], [12.934, 4.392, 0.857], [12.568, 4.647, 12.126], [9.08, 4.752, 0.045], [7.396, 8.06, 14.443], [10.033, 2.507, 7.939], [0.308, 2.379, 10.223], [5.633, 13.241, 11.674], [9.277, 6.957, 5.991], [1.258, 7.016, 3.673], [12.629, 9.662, 9.698], [5.592, 0.464, 1.81], [10.702, 7.967, 13.37], [0.471, 8.766, 6.822], [3.554, 3.641, 0.653], [1.375, 11.774, 0.609], [10.191, 3.917, 3.769], [12.631, 0.977, 12.812], [0.018, 13.227, 10.453], [11.751, 0.708, 4.642], [9.092, 13.835, 13.611], [0.279, 5.272, 7.514], [8.359, 10.463, 11.802], [4.581, 7.423, 11.478], [11.954, 6.208, 10.506], [2.571, 11.812, 13.238], [0.972, 11.057, 6.892], [9.001, 13.477, 3.016], [5.93, 12.376, 7.953], [13.66, 10.17, 12.683], [3.884, 11.761, 2.435], [3.402, 3.419, 8.329], [12.816, 6.663, 4.937], [0.1, 8.4, 2.203], [6.748, 7.48, 8.245], [5.187, 8.225, 0.58], [8.749, 11.211, 5.938], [3.172, 10.991, 6.089], [6.797, 2.449, 2.218], [0.539, 13.362, 4.946], [9.182, 13.699, 9.819], [9.935, 7.054, 11.332], [10.308, 7.615, 2.344], [5.496, 7.225, 6.305], [13.975, 2.74, 2.237], [10.202, 10.696, 0.935], [0.908, 0.846, 3.99], [12.135, 2.105, 8.944], [3.678, 1.544, 11.634], [0.673, 14.02, 1.029], [11.293, 9.134, 7.839], [9.352, 2.577, 11.648], [11.884, 11.297, 4.361], [5.848, 11.64, 3.837], [6.523, 11.716, 0.352], [2.229, 14.263, 8.342], [3.36, 8.018, 3.361]]}}, "structure_relaxed_by_dft": {"cubic_cell_side_angstrom": 14.593, "positions_angstrom": {"Ge": [[10.515, 6.164, 4.29], [12.888, 13.255, 5.162], [4.168, 6.756, 13.808], [11.66, 2.595, 11.222], [10.682, 3.873, 1.53], [8.836, 1.385, 9.514], [10.277, 10.246, 13.206], [0.093, 0.658, 11.775], [11.093, 11.096, 6.514], [6.638, 13.744, 3.373], [7.171, 5.974, 5.228], [8.319, 6.572, 1.466], [0.807, 11.335, 11.572], [12.389, 1.027, 2.384], [2.499, 1.658, 9.614], [7.467, 12.287, 12.741], [0.013, 8.718, 9.008], [3.02, 2.191, 6.306], [2.69, 10.11, 3.767], [8.718, 12.474, 0.862], [6.813, 13.697, 9.534], [6.159, 2.502, 4.513]], "Se": [[1.857, 9.784, 10.117], [12.958, 13.492, 1.409], [6.458, 5.346, 9.467], [1.833, 6.566, 14.299], [2.023, 0.793, 13.188], [6.657, 0.361, 5.421], [6.576, 5.829, 2.926], [10.481, 1.567, 1.106], [0.686, 2.251, 5.853], [5.207, 4.606, 13.912], [12.396, 12.846, 7.469], [0.316, 10.27, 3.393], [7.69, 10.623, 7.876], [6.515, 1.433, 9.047], [0.438, 6.407, 9.518], [3.845, 14.591, 6.737], [7.338, 3.761, 6.126], [6.671, 6.515, 11.467], [12.674, 5.059, 6.83], [3.91, 3.257, 4.408], [1.722, 4.224, 13.903], [11.967, 11.787, 12.499], [12.884, 4.484, 0.944], [12.557, 4.626, 12.069], [9.079, 4.798, 0.073], [7.366, 8.1, 14.466], [10.083, 2.485, 7.85], [0.356, 2.431, 10.244], [5.69, 13.263, 11.595], [9.17, 6.905, 6.095], [1.21, 6.865, 3.711], [12.474, 9.646, 9.705], [5.474, 0.482, 1.783], [10.668, 7.897, 13.384], [0.077, 8.975, 6.648], [3.528, 3.661, 0.684], [1.276, 11.753, 0.542], [10.082, 3.885, 3.82], [12.604, 1.03, 12.816], [14.504, 13.236, 10.446], [11.825, 0.721, 4.688], [9.234, 13.723, 13.471], [0.31, 5.26, 7.451], [8.411, 10.364, 11.723], [4.562, 7.595, 11.628], [11.924, 6.219, 10.475], [2.542, 11.706, 13.187], [1.013, 11.112, 6.761], [8.956, 13.493, 2.96], [5.934, 12.143, 7.936], [13.635, 10.073, 12.539], [3.857, 11.632, 2.354], [3.441, 3.393, 8.316], [12.747, 6.575, 4.948], [14.576, 8.215, 2.262], [6.581, 7.429, 8.258], [5.185, 8.357, 0.706], [8.809, 11.316, 5.909], [3.211, 10.688, 6.043], [6.759, 2.408, 2.198], [0.679, 13.351, 4.812], [9.179, 13.609, 9.68], [9.898, 7.013, 11.343], [10.197, 7.628, 2.465], [5.379, 7.151, 6.295], [13.96, 2.84, 2.289], [10.161, 10.619, 0.965], [0.971, 0.922, 3.917], [12.172, 2.078, 8.909], [3.702, 1.637, 11.643], [0.617, 14.062, 0.894], [11.161, 9.098, 7.816], [9.321, 2.546, 11.536], [11.863, 11.297, 4.252], [5.897, 11.496, 3.627], [6.545, 11.737, 0.261], [2.196, 14.201, 8.403], [3.303, 7.831, 3.209]]}}, "run_times": ["melt and quench on a learned NEP in LAMMPS, and an anneal on PET-MAD-S 1.6, 6 runs (100 atoms): 655 to 1,110 s each on 4 vCPUs (AMD EPYC, Intel Xeon).", "r²SCAN+rVV10 relaxation in VASP, 6 runs (100 atoms): 579 to 5,581 s each on 16 vCPUs (AMD EPYC, Intel Xeon).", "r²SCAN response to a field in VASP, 4 runs (100 atoms): 1,027 to 1,499 s each on 16 vCPUs (AMD EPYC, Intel Xeon).", "r²SCAN+rVV10 force constants in VASP, 4 runs (100 atoms): 448 to 564 s each on 16 vCPUs (Intel Xeon).", "r²SCAN+rVV10 elastic constants in VASP, 5 runs (100 atoms): 646 to 881 s each on 16 vCPUs (AMD EPYC, Intel Xeon).", "HSE06 levels in VASP, 4 runs (100 atoms): 151 to 216 s each on 16 vCPUs (AMD EPYC, Intel Xeon).", "r²SCAN optical spectrum in VASP, 4 runs (100 atoms): 406 to 620 s each on 16 vCPUs (AMD EPYC, Intel Xeon)."]}